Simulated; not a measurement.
{"formula": "Ba5SrO6", "space_group": "C2/m", "property": "effective masses", "method": {"name": "r²SCAN without spin–orbit coupling or phonons, as the bare bands' conductivity masses, averaged over each edge's carriers at 300 K", "program": "The DFT code and BoltzTraP2 26.3.1", "known_error": "In our tests against HSE06 with spin–orbit coupling, r²SCAN's mean masses were 8% off for the electrons of 12 semiconductors and 13% off for the holes of nine, which were mostly too light."}, "notes": ["A carrier's mass is the harmonic mean over directions.", "The distance to the next band is the least at one k-point, among the states within 0.1 eV of the edge.", "Coordinates of k are in the reciprocal axes of the conventional cell.", "The remaining notes are on the crystal's structure and ground state.", "The gap in r²SCAN is typically 20 to 30% too narrow, by our tests."], "values": {"electron_mass_mₑ": 0.52, "electron_masses_by_direction_mₑ": {"at 35° from the normal to the ab plane": 0.5, "along b": 0.51, "at 35° from a": 0.56}, "electron_density_of_states_mass_mₑ": 1.1, "effective_density_of_conduction_states_at_300_K_per_cm3": 2.7e+19, "conduction_bottom_at": "zone-boundary point k = (0, 1, 0)", "distance_to_the_next_conduction_band_eV": 0.82, "hole_mass_mₑ": 1.2, "hole_masses_by_direction_mₑ": {"at 35° from c": 0.49, "at 35° from the normal to the bc plane": 3.6, "along b": 4.0}, "hole_density_of_states_mass_mₑ": 3.0, "effective_density_of_valence_states_at_300_K_per_cm3": 1.3e+20, "valence_top_at": "zone-boundary point k = (0, 1, 0)", "distance_to_the_next_valence_band_eV": 0.04}, "structure": {"cell": {"a": 6.717, "b": 11.636, "c": 6.706, "beta": 109.49}, "sites": [["Ba", "2a", 0, 0, 0], ["Ba", "4g", 0, 0.3355, 0], ["Ba", "4h", 0, 0.1672, 0.5], ["Sr", "2d", 0, 0.5, 0.5], ["O", "4i", 0.2611, 0, 0.7451], ["O", "8j", 0.2415, 0.3398, 0.7441]], "relaxed_in": "r²SCAN", "starting_structure": "a calculated one from the Alexandria database"}, "ground_state": {"method": "r²SCAN", "program": "dft", "energy_above_hull_meV_per_atom": 13, "magnetic_order": "none"}, "run_times": {"this_property": ["r²SCAN single point with band energies, 5 runs (12 atoms, 36 k-points): from 4 s (bands at 68 k-points) to 11 s (bands at 320 k-points) on 16 vCPUs (AMD EPYC), summing to 44 s.", "BoltzTraP2, band interpolation and Boltzmann transport (12 atoms, 8 bands, 589 irreducible k-points): 8 s on 4 vCPUs (AMD EPYC).", "Together these used 12 vCPU-minutes."]}}